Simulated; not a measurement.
{"formula": "PdCrSnO6", "space_group": "P4_2nm", "property": "orbital make-up of the electronic states", "method": {"name": "r²SCAN, with Löwdin's projections of the states", "program": "our DFT code", "known_error": "In our tests on 61 crystals, our DFT code and VASP agreed within 0.05 eV on a centre and 1 point on a share nine times in ten, but another choice of orbitals often changes a share by 10 to 60% of itself, and typically moves a centre by 0.1 eV, or by 0.3 for an early metal's d and 0.7 for a metal's p."}, "notes": ["Our DFT code projects the states on free atoms' orbitals, made orthogonal by Löwdin's method, and our own script averages over energy, so counts and shares are approximate.", "A shell's centre is the mean energy of the middle 80% of its filled states, over all its element's atoms, and its marks are the means around their 10% and 90% points. Its count includes its share of the bonds, so a formally empty shell has one too.", "What a shell has below the lowest energy that is counted, as in the 2s bands of N, O and F, is left out, so its count can be short.", "Energies are from the valence-band top, and states are counted down to −12 eV, or −17 for Sn 5s. A shell may have gaps between its marks, so its centre is a mean and needn't be a level. Weight in a distant band can pull a mark far out, and the centre too.", "The shares of the highest filled and the lowest empty state are means over any states that are degenerate with them. Those within 0.3 eV can differ, since a flatter band nearby can outweigh that state.", "The rest of the states lies in shells that aren't named, such as most elements' outer s, or in no orbital, as between the atoms. Most metals' empty p shells aren't projected on, so their neighbours' counts and shares take in part of that weight.", "These states are calculated without spin–orbit coupling, which would split Sn 5p.", "The remaining notes are on the crystal's structure and ground state.", "r²SCAN can choose the wrong magnetic order, or give one to a crystal that really has none."], "caution": "The crystal's structure or ground state is in some doubt; see the notes after the results.", "values": {"filled_shells": {"Pd 4d": {"electrons_per_atom": 7.8, "centre_eV": -4.18, "lower_mark_eV": -6.7, "upper_mark_eV": -1.2}, "Cr 3d": {"electrons_per_atom": 3.9, "centre_eV": -3.07, "lower_mark_eV": -6.1, "upper_mark_eV": -0.4}, "Sn 5s": {"electrons_per_atom": 0.6, "centre_eV": -7.09, "lower_mark_eV": -8.2, "upper_mark_eV": -3.1}, "Sn 5p": {"electrons_per_atom": 0.8, "centre_eV": -4.87, "lower_mark_eV": -6.8, "upper_mark_eV": -2.0}, "O 2p": {"electrons_per_atom": 4.9, "centre_eV": -3.46, "lower_mark_eV": -6.5, "upper_mark_eV": -1.1}}, "shares_within_0.3_eV_of_the_valence_band_top_percent": {"O 2p": 50, "Cr 3d": 38, "Pd 4d": 7, "Sn 5p": 1, "the rest": 3}, "shares_within_0.3_eV_of_the_conduction_band_bottom_percent": {"Cr 3d": 55, "O 2p": 37, "Pd 4d": 3, "Sn 5p": 1, "the rest": 4}, "shares_of_the_highest_filled_state_percent": {"O 2p": 53, "Cr 3d": 35, "Pd 4d": 8, "Sn 5p": 1, "the rest": 3}, "shares_of_the_lowest_empty_state_percent": {"Cr 3d": 57, "O 2p": 34, "Pd 4d": 3, "Sn 5p": 2, "the rest": 4}}, "structure": {"cell": {"a": 4.562, "c": 9.26}, "sites": [["Pd", "2a", 0, 0, 0], ["Cr", "2a", 0, 0, 0.3348], ["Sn", "2a", 0, 0, 0.6662], ["O", "4c", 0.185, 0.185, 0.1728], ["O", "4c", 0.1931, 0.1931, 0.4927], ["O", "4c", 0.2049, 0.2049, 0.8359]], "relaxed_in": "r²SCAN", "starting_structure": "a calculated one from the Alexandria database"}, "ground_state": {"method": "r²SCAN", "program": "our DFT code", "energy_above_hull_meV_per_atom": 69, "magnetic_order": "antiferromagnetic"}, "notes_on_the_results": {"notes": ["The remaining notes are on the crystal's structure and ground state.", "Without a U, the gap in r²SCAN of a compound with moments on an open d shell can be several times too narrow."]}, "run_times": {"this_property": ["Our DFT code, r²SCAN single point with density of states (36 atoms, 5×5×5 k-mesh, 9×9×9 k-mesh for the density of states, spin-polarised): 1.9 min on 16 vCPUs (AMD EPYC)."]}}